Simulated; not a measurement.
{"formula": "Ba2PtAg", "space_group": "Amm2", "property": "Bader charges", "method": {"name": "r²SCAN, with Bader's analysis of the density", "program": "our DFT code", "known_error": "In our tests on over 100 crystals, our DFT code's and VASP's mean charges of an element differed by 0.01 e in the median, and by about 0.3 e at most, in perchlorates, where our DFT code's match a calculation with all the electrons."}, "notes": ["A Bader charge is not an oxidation state: in a salt it's usually smaller, and in an alloy it also counts how the atoms share the space.", "Our own script averages the atoms' charges, and gives any maximum of the density on a bond between two like atoms of a non-metal or metalloid to those atoms.", "Electrons between the atoms, as in an electride, count as an atom's unless the density has a maximum there.", "The values leave out spin–orbit coupling."], "values": {"mean_charges_e": {"Ba": 1.18, "Pt": -1.48, "Ag": -0.87}, "mean_basin_volumes_Å3": {"Ba": 30.0, "Pt": 37.0, "Ag": 32.5}}, "structure": {"cell": {"a": 4.765, "b": 4.515, "c": 12.037}, "sites": [["Ba", "2a", 0, 0, 0], ["Ba", "2b", 0.5, 0, 0.2756], ["Pt", "2a", 0, 0, 0.7121], ["Ag", "2b", 0.5, 0, 0.5722]], "relaxed_in": "r²SCAN", "starting_structure": "a calculated one, made by putting other elements into a structure from the Materials Project or the Crystallography Open Database and relaxing it with the learned potential PET-OMat"}, "ground_state": {"method": "r²SCAN", "program": "our DFT code", "energy_above_hull_meV_per_atom": 39, "magnetic_order": "none"}, "notes_on_the_results": {"notes": ["The remaining notes are on the crystal's structure and ground state.", "Another structure of this formula, one from Alexandria in space group P2_1/m, lies 15 meV per atom below the crystal."]}, "run_times": {"this_property": ["Our DFT code, r²SCAN single point with Bader charges (4 atoms, 1,600 k-points): 67 s on 4 vCPUs (Intel Xeon)."]}}